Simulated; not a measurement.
{"formula": "Y2MoO6", "space_group": "C2/c", "property": "a calculation that gave no result", "of": {"calculation": "a search for hops in a learned potential", "settings": {"ion": "O", "by": "interstitial"}}, "method": {"name": "a search for hops in a learned potential, for the crystal as relaxed in r²SCAN", "program": "UPET 0.3.1, and the DFT code"}, "notes": ["The remaining notes are on the crystal's structure and ground state.", "The gap in r²SCAN is typically 20 to 30% too narrow, by our tests."], "structure": {"cell": {"a": 16.382, "b": 11.033, "c": 5.353, "beta": 108.42}, "sites": [["Y", "4e", 0, 0.1076, 0.25], ["Y", "4e", 0, 0.6359, 0.25], ["Y", "8f", 0.1679, 0.1162, 0.8788], ["Mo", "8f", 0.1544, 0.3594, 0.4398], ["O", "8f", 0.0722, 0.2356, 0.5835], ["O", "8f", 0.08, 0.4683, 0.4872], ["O", "8f", 0.0917, 0.0187, 0.0784], ["O", "8f", 0.1061, 0.2799, 0.1339], ["O", "8f", 0.2279, 0.2963, 0.7411], ["O", "8f", 0.2354, 0.448, 0.3642]], "relaxed_in": "r²SCAN", "starting_structure": "a measured one from the Crystallography Open Database"}, "ground_state": {"method": "r²SCAN", "program": "dft", "energy_above_hull_meV_per_atom": 0, "magnetic_order": "none"}, "notes_on_the_results": {"notes": ["No barrier is given for interstitial O, since the search in the learned potential failed to reach the saddle of a hop that may decide the barrier, and a second search, in PET-OMat, gave no sound path either. So DFT had no sound path to calculate. The search ran in the learned potential PET-MAD, in a supercell of 72 atoms that repeats every 9.9 Å, with the crystal's lattice held. The interstitial and its saddles were then relaxed again in a cell of 288 atoms (15.4 Å), whose energies are given. The potential has no notion of charge. The interstitial can rest in several forms. Form A is at (0.09, 0.21, 0.46), with 1 Mo at 2.11 Å, 2 Y at 2.17 to 2.47 Å and 1 O at 1.46 Å. Form B, which is 0.07 eV higher, is at (0.04, 0.19, 0.68), with 1 O at 1.46 Å. Form C, which is 0.16 eV higher, is at (0.15, 0.07, 0.25), with 1 O at 1.46 Å. Form D, which is 0.21 eV higher, is at (0.21, 0.50, 0.41), with 1 Mo at 2.02 Å and 1 O at 1.45 Å. Form E, which is 0.23 eV higher, is at (0.04, 0.09, 0.89), with 1 O at 1.46 Å. Form F, which is 0.23 eV higher, is at (0.25, 0.39, 0.33), with 1 Mo at 2.00 Å and 1 O at 1.44 Å. Form H, which is 0.35 eV higher, is at (0.20, 0.45, 0.21), with 1 Mo at 2.07 Å and 1 O at 1.45 Å. Form G is 0.26 eV higher. Energies are counted from the interstitial's lowest form. The interstitial's lowest hops are one from form A to form B, in which 2 atoms move together, by 0.96 and 0.85 Å, with its saddle at 0.20 eV; one from form C to form E, in which 2 atoms move together, by 1.35 and 1.23 Å, at 0.23 eV; one from form D to form H, in which 2 atoms move together, by 0.85 and 0.76 Å, at 0.42 eV; one from form F to form H, of 0.85 Å, at 0.56 eV; one from form E to form E, of 1.67 Å in the ac plane, at 1.42 eV (1.78 in the smaller cell). Of 80 candidate hops, 8 were followed to a saddle, and 1 of those proved to be several hops in a row. As the potential relaxes them, without DFT, the hops that it followed to a saddle cross the crystal along c at 1.79 eV, which is at best an upper limit. That figure doesn't count as a value. Halfway along, and roughly relaxed by the potential in the smaller cell, one hop whose saddle wasn't reached lies at 0.48 eV. The search broke down there, so that is no result. Its band had its highest image at 28.72 eV when given up, which is no result either. The search was then repeated with PET-OMat as the potential. As the potential relaxes them, without DFT, the hops that it followed to a saddle cross the crystal in the bc plane at 1.00 eV, which is at best an upper limit. That figure doesn't count as a value. Halfway along, and roughly relaxed by the potential in the smaller cell, one hop whose saddle wasn't reached lies at 0.44 eV. The search broke down there, so that is no result. Its band had its highest image at 27.69 eV when given up, which is no result either. Every barrier, place, length and energy here, but the perfect crystal's, comes from structures that the learned potential relaxed and DFT didn't. Fixed settings of the search for hops, unless a run says otherwise: BFGS relaxes the defect's forms to 0.015 eV/Å or for 150 steps, whichever comes first. Each hop is first relaxed halfway along, in up to 5 of the roomiest ways past the atoms in between. Only hops that may bear on a barrier, and a few more, get a band, by one of those ways. Another way gets one only if its middle lies below that band's top, so a lower way can be missed. A band starts with 5 to 9 images between its ends, and has springs of 1 eV/Å² and the improved tangent. FIRE moves it to 0.3 eV/Å or for 25 steps, and then, with its top image climbing and looser limits for the others, to 0.04 eV/Å or for 80 steps. A band that passes a resting place is split there. A top image that hasn't settled is then moved on its own, by BFGS. A hop is given up if its ends relax to other places, if over 0.12 eV/Å is left on its top image, or if an atom jumps over 2.2 Å between images. In a larger cell BFGS relaxes each form and saddle to 0.01 eV/Å or for 110 steps, with a saddle kept from moving along its unstable mode, or along its band if none is found. It counts as lost there if its fastest atom's distance to one of its 4 nearest neighbours changes by over 0.3 Å. Any band still running 120 minutes into the search is stopped, and so is any relaxation at 180 minutes. Fixed settings of the denser bands in PET-MAD: up to 12 hops that still have no saddle, and may decide the easiest path or the barrier that was asked for, get such bands from two starts, and keep the lower. Those have 7 to 35 images between their ends, whatever number the run has set, and springs of 5 eV/Å². FIRE moves them whole for up to 250 steps, and only then do their top images climb, by BFGS. They are given up 220 minutes into the search, and in this potential the search's other two limits on time are 180 minutes longer than usual. Within one search, any second potential only recalculates the energies, with no atom moved, and its figures aren't given here."]}, "run_times": {"this_calculation": ["The learned potential PET-MAD, relaxations and nudged elastic bands for an interstitial's hops, then single points of the smaller cell in PET-OMat (73 atoms, at least 8 paths, minima and saddles relaxed again with 289 atoms): 4.9 h on 16 vCPUs (AMD EPYC).", "The learned potential PET-OMat, relaxations and nudged elastic bands for an interstitial's hops, then single points of the smaller cell in PET-MAD (73 atoms, at least 15 paths, minima and saddles relaxed again with 289 atoms): 4.7 h on 16 vCPUs (AMD EPYC).", "Together these used 153 vCPU-hours."]}}